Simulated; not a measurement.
{"formula": "Sr4ZnAl", "space_group": "P4/mmm", "property": "relaxed structure and formation energy", "method": {"name": "r²SCAN", "program": "dft", "known_error": "On layered and molecular crystals in our tests, it missed measured formation enthalpies by 0.09 eV per atom on average, and without dispersion forces made volumes 4% too large. Its competing phases and elements may have used any of our builds. Put on one zero, their energies agreed within 0.13 meV per atom in nine of ten, but about one magnetic run in fifty ended in another state."}, "notes": ["A learned potential took the relaxation's first steps, and DFT finished it. No distortion of lower symmetry was looked for, except any that an order of spins or orbitals brings, so the crystal may be unstable against one.", "The states at the Fermi level are averaged over about 0.1 eV.", "A label such as Sr1 counts that element's sites, in the structure's order."], "caution": "Some of these results are doubtful; see the notes after them.", "structure": {"cell": {"a": 3.968, "c": 14.625}, "sites": [["Sr", "2g", 0, 0, 0.3671], ["Sr", "2h", 0.5, 0.5, 0.1278], ["Zn", "1a", 0, 0, 0], ["Al", "1d", 0.5, 0.5, 0.5]], "relaxed_in": "r²SCAN", "before_relaxation": {"source": "a calculated one from the Alexandria database", "space_group": "P4/mmm", "cell": {"a": 3.983, "c": 14.347}, "sites": [["Sr", "2g", 0, 0, 0.367], ["Sr", "2h", 0.5, 0.5, 0.1319], ["Zn", "1a", 0, 0, 0], ["Al", "1d", 0.5, 0.5, 0.5]]}}, "values": {"formation_energy_eV_per_atom": null, "cohesive_energy_eV_per_atom": 2.16, "band_gap_eV": 0.0, "states_at_fermi_level_per_eV_per_atom": 0.55, "unenhanced_sommerfeld_coefficient_mJ_per_K2_per_mol_of_atoms": 1.29, "density_g_per_cm3": 3.19, "volume_Å3_per_atom": 38.38, "magnetic_order": "antiferromagnetic", "kind_of_order_is_decided_in_this_method": true, "net_moment_μB_per_formula_unit": 0.0, "dimensions_of_bonding": 2, "is_polar": false, "nearest_neighbours_Å": {"Sr–Zn": 3.37, "Sr–Al": 3.41}, "neighbours": {"Sr1": "4 Al at 3.41 Å and 5 Sr (1 at 3.89 and 4 at 3.97 Å)", "Sr2": "4 Zn at 3.37 Å and 5 Sr (1 at 3.74 and 4 at 3.97 Å)", "Zn": "8 Sr at 3.37 Å [cube]", "Al": "8 Sr at 3.41 Å [cube]"}, "shortest_distances_of_other_pairs_Å": {"Zn–Zn": 3.97, "Al–Al": 3.97}, "energy_above_hull_meV_per_atom": null}, "notes_on_the_results": {"notes": ["The energy above the hull has no value, since the competing phases weren't searched for spins that no one atom holds, which could lower them too. Nor were the elements, so the formation energy, which such spins could change by much of its size, has no value either.", "The strongest bonds, judged by their lengths, form layers, and the shortest contact between those is Sr–Sr at 4.49 Å.", "The spin density's absolute value adds up to 1.16 μB per formula unit, and the moments within atomic spheres, without their signs, to 0.16. Before it's relaxed, this state lies 3.5 meV per atom below the one without spin, and 3.1 on a finer k-mesh. DFT often gives a metal weak moments that the real one lacks, so this one's may not be real.", "The lowest ferrimagnetic state lies 2.6 meV per atom above this one, with the full k-points and before either is relaxed.", "The Sr–Sr contact of 4.49 Å isn't counted as a bond, but is at most 5% longer than the bonds in Sr metal, so the crystal's bonding may well be three-dimensional after all."]}, "run_times": {"relaxation_and_ground_state": ["The learned potential PET-MAD, first guess at the structure, which DFT may not use (6 atoms): 11 s on 4 vCPUs (Intel Xeon).", "r²SCAN single point, 3 runs (6 atoms): from 6 s (243 k-points, light settings) to 17 s (36 k-points, spin-polarised) on 4 vCPUs (AMD EPYC), summing to 38 s.", "r²SCAN relaxation (6 atoms, 196 k-points, 4 steps): 10 s on 4 vCPUs (AMD EPYC).", "r²SCAN relaxation (6 atoms, 392 k-points, 4 steps): 10 s on 16 vCPUs (AMD EPYC).", "r²SCAN single point, 28 runs: from 6 s (6 atoms, 128 k-points, light settings) to 5.1 min (12 atoms, 576 k-points, spin-polarised) on 4 vCPUs (Intel Xeon), summing to 26 min.", "r²SCAN relaxation (12 atoms, 196 k-points, spin-polarised, 4 steps): 2.9 min on 4 vCPUs (Intel Xeon).", "r²SCAN single point with band energies (12 atoms, 196 k-points, bands at 77 k-points, spin-polarised): 1.9 min on 4 vCPUs (Intel Xeon).", "Together these used 2.2 vCPU-hours."]}}